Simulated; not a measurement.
{"formula": "La4AuGeN", "space_group": "Cmcm", "property": "Bader charges", "method": {"name": "r²SCAN, with Bader's analysis of the density", "program": "our DFT code", "known_error": "In our tests on over 100 crystals, our DFT code's and VASP's mean charges of an element differed by 0.01 e in the median, and by about 0.3 e at most, in perchlorates, where our DFT code's match a calculation with all the electrons."}, "notes": ["Sites are numbered by element in the order of the structure's list, and are given only where an element's atoms differ by 0.05 e or more.", "A Bader charge is not an oxidation state: in a salt it's usually smaller, and in an alloy it also counts how the atoms share the space.", "Our own script averages the atoms' charges, and gives any maximum of the density on a bond between two like atoms of a non-metal or metalloid to those atoms.", "Electrons between the atoms, as in an electride, count as an atom's unless the density has a maximum there.", "The values leave out spin–orbit coupling."], "caution": "The crystal's structure or ground state is in some doubt; see the notes after the results.", "values": {"mean_charges_e": {"La": 1.45, "Au": -2.02, "Ge": -1.96, "N": -1.82}, "charges_of_unlike_sites_e": {"La1": 1.4, "La2": 1.49, "La3": 1.46}, "mean_basin_volumes_Å3": {"La": 24.6, "Au": 40.6, "Ge": 39.6, "N": 15.0}}, "structure": {"cell": {"a": 7.134, "b": 15.264, "c": 7.113}, "sites": [["La", "4c", 0, 0.0702, 0.25], ["La", "4c", 0, 0.4239, 0.25], ["La", "8d", 0.25, 0.25, 0], ["Au", "4c", 0, 0.8838, 0.25], ["Ge", "4c", 0, 0.6238, 0.25], ["N", "4c", 0, 0.2587, 0.25]], "relaxed_in": "r²SCAN", "starting_structure": "a calculated one from the Alexandria database"}, "ground_state": {"method": "r²SCAN", "program": "our DFT code", "energy_above_hull_meV_per_atom": 57, "magnetic_order": "none"}, "notes_on_the_results": {"notes": ["The remaining notes are on the crystal's structure and ground state.", "The ground state's bands, in r²SCAN, touch or overlap only slightly, and that functional can close a real gap."]}, "run_times": {"this_property": ["Our DFT code, r²SCAN single point with Bader charges (14 atoms, 256 k-points): 31 s on 16 vCPUs (AMD EPYC)."]}}